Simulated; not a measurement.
{"formula": "NaLiGeBr4", "space_group": "Imma", "property": "spin–orbit splittings at the band edges", "method": {"name": "r²SCAN with spin–orbit coupling", "program": "dft", "known_error": "In our tests on 11 semiconductors with no atom heavier than tellurium, r²SCAN's split-off energies were typically 5% under the measured ones (in Carrier and Wei, arXiv:cond-mat/0403409), while its gaps are usually too narrow, and its spin splittings have had only one test against measurement (Sakano et al., arXiv:1205.3005)."}, "notes": ["The bands, and so the gap, were made self-consistent with spin–orbit coupling, with no atom moved.", "The crystal has an inversion, which with time reversal keeps every level twofold, so no band's spins are split.", "Coordinates of k are in the reciprocal axes of the conventional cell.", "The remaining notes are on the crystal's structure and ground state.", "The gap of a halide in r²SCAN+rVV10 is typically 25 to 35% too narrow, by our tests."], "structure": {"cell": {"a": 8.086, "b": 8.17, "c": 11.615}, "sites": [["Na", "4c", 0.25, 0.25, 0.25], ["Li", "4e", 0, 0.25, 0.6401], ["Ge", "4a", 0, 0, 0], ["Br", "8h", 0, 0.002, 0.2398], ["Br", "8i", 0.2442, 0.25, 0.9981]], "relaxed_in": "r²SCAN+rVV10", "starting_structure": "a calculated one from the Alexandria database"}, "values": {"r²SCAN_gap_without_the_coupling_eV": 2.91, "r²SCAN_gap_with_the_coupling_eV": 2.89, "valence_top_at": "zone-boundary point k = (0, 0, 1)", "conduction_bottom_at": "zone-boundary point k = (0.5, 0, 0.5)", "valence_spin_splitting_meV": 0, "valence_spin_splitting_coefficient_α_eV_Å": 0, "conduction_spin_splitting_meV": 0, "conduction_spin_splitting_coefficient_α_eV_Å": 0}, "ground_state": {"method": "r²SCAN+rVV10", "program": "dft", "energy_above_hull_meV_per_atom": 28, "magnetic_order": "none"}, "notes_on_the_results": {"notes": ["Without the coupling, neither edge is a threefold level that lies clear of the other bands, so no split-off energy is given."]}, "run_times": {"this_property": ["r²SCAN single point, 2 runs (14 atoms): 7 s (3×3×3 k-mesh) and 7 s (5×5×5 k-mesh) on 4 vCPUs.", "r²SCAN single point with band energies, 2 runs (14 atoms, 3×3×3 k-mesh): 4 s (bands at 55 k-points) and 8 s (bands at 49 k-points) on 16 vCPUs.", "r²SCAN single point with band energies (14 atoms, 3×3×3 k-mesh, bands at 15 k-points): 6 s on 4 vCPUs (AMD EPYC).", "r²SCAN+SOC single point with band energies (14 atoms, 3×3×3 k-mesh, with a search for the band edges over many further k-points): 5 s on 16 vCPUs (AMD EPYC).", "Together these used 5.9 vCPU-minutes."]}}